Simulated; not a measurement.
{"formula": "MoPt", "space_group": "Pmma", "property": "relaxed structure and ground state", "method": {"name": "AM05", "program": "VASP 6.6.1", "in_general": "The crystal is relaxed with density functional theory in VASP, a plane-wave PAW code, using AM05, a GGA functional, with spin. DFT starts from a learned potential's guess (PET-MAD or PET-OMat) where that lies near the starting structure, and from the starting structure too where the guess goes far. A few collinear magnetic orders are tried wherever a moment survives, and the relaxation keeps the starting symmetry unless such an order lowers it. All this is at 0 K, for perfectly ordered crystals, without zero-point energy, spin–orbit coupling, a Hubbard U or long-range dispersion forces. VASP gives the energies, forces and stresses, and our own optimiser moves the atoms and the cell, with the stress corrected for the finite cutoff."}, "structure": {"cell": {"a": 4.446, "b": 2.713, "c": 4.903}, "sites": [["Mo", "2e", 0.25, 0, 0.1638], ["Pt", "2f", 0.25, 0.5, 0.6641]], "relaxed_in": "AM05", "starting_structure": "a calculated one from the Materials Project", "before_relaxation": {"space_group": "Pmma", "cell": {"a": 4.477, "b": 2.734, "c": 4.958}, "sites": [["Mo", "2e", 0.25, 0, 0.1618], ["Pt", "2f", 0.25, 0.5, 0.6627]]}}, "values": {"volume_Å3_per_atom": 14.78, "density_g_per_cm3": 16.34, "formation_energy_eV_per_atom": -0.355, "band_gap_eV": 0.0, "magnetic_order": "none"}, "notes_on_the_results": {"notes": ["Relaxed MoPt: space group Pmma, 4 atoms in the primitive cell, 14.78 Å³ per atom, 16.34 g/cm³", "Neighbours: Mo has 4 Mo (2 at 2.71 and 2 at 2.74 Å) and 8 Pt (4 at 2.74 and 4 at 2.80 Å) [anticuboctahedron]. Pt has 4 Pt (2 at 2.71 and 2 at 2.74 Å) and 8 Mo (4 at 2.74 and 4 at 2.80 Å) [anticuboctahedron].", "Formation energy: −0.355 eV per atom, from bcc Mo (space group Im-3m) and fcc Pt (space group Fm-3m).", "Magnetism: no moments. No lower state came from starting with parallel or opposed spins.", "Band gap (AM05): none, so it is a metal. The density of states at the Fermi level, averaged over about 0.1 eV, is 0.80 per eV per atom."]}, "run_times": {"this_calculation": ["VASP, AM05 single point, 9 runs (light settings): from 15 s (4 atoms, 384 k-points) to 1.8 min (8 atoms, 192 k-points, spin-polarised) on 16 vCPUs, summing to 6.2 min.", "The learned potential PET-OMat, finite-difference Hessian to precondition DFT's relaxation, 2 runs (4 atoms): 9 to 10 s each on 4 vCPUs (AMD EPYC).", "VASP, AM05 relaxation, 2 runs (4 atoms, 3 steps): 64 s (320 k-points) and 2.9 min (1,792 k-points) on 16 vCPUs (AMD EPYC).", "VASP, AM05 single point with band energies (4 atoms, 756 k-points, bands at 325 k-points): 59 s on 16 vCPUs (AMD EPYC).", "Together these used 3.0 vCPU-hours."]}}